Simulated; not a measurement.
{"formula": "YMgSn", "space_group": "I4/mmm", "property": "orbital make-up of the electronic states", "method": {"name": "r²SCAN, with Löwdin's projections of the states", "program": "our DFT code", "known_error": "In our tests on 61 crystals, our DFT code and VASP agreed within 0.05 eV on a centre and 1 point on a share nine times in ten, but another choice of orbitals often changes a share by 10 to 60% of itself, and typically moves a centre by 0.1 eV, or by 0.3 for an early metal's d and 0.7 for a metal's p."}, "notes": ["Our DFT code projects the states on free atoms' orbitals, made orthogonal by Löwdin's method, and our own script averages over energy, so counts and shares are approximate.", "A shell's centre is the mean energy of the middle 80% of its filled states, over all its element's atoms, and its marks are the means around their 10% and 90% points. Its count includes its share of the bonds, so a formally empty shell has one too.", "Energies are from the Fermi level, and states are counted down to −17 eV. A shell may have gaps between its marks, so its centre is a mean and needn't be a level. Weight in a distant band can pull a mark far out, and the centre too.", "Densities of states are of both spins, and are converged to about 5%, except beside narrow peaks and in dips. Those at the Fermi level are averaged over about 0.1 eV, so beside a steep edge they take in its tail.", "The rest of the states lies in shells that aren't named, such as most elements' outer s, or in no orbital, as between the atoms. Most metals' empty p shells aren't projected on, so their neighbours' counts and shares take in part of that weight.", "The d shell of Y is wide enough to take in part of the neighbours' states, so its weight in the filled states and at the Fermi level can be too high.", "These states are calculated without spin–orbit coupling, which would split Sn 5p."], "caution": "The crystal's structure or ground state is in some doubt; see the notes after the results.", "structure": {"cell": {"a": 4.396, "c": 15.887}, "sites": [["Y", "4e", 0, 0, 0.1663], ["Mg", "4c", 0, 0.5, 0], ["Sn", "4e", 0, 0, 0.3643]], "relaxed_in": "r²SCAN", "starting_structure": "a calculated one from the Alexandria database"}, "values": {"filled_shells": {"Y 4d": {"electrons_per_atom": 2.2, "centre_eV": -1.73, "lower_mark_eV": -5.6, "upper_mark_eV": -0.4}, "Sn 5s": {"electrons_per_atom": 1.5, "centre_eV": -7.49, "lower_mark_eV": -8.4, "upper_mark_eV": -4.9}, "Sn 5p": {"electrons_per_atom": 3.6, "centre_eV": -2.12, "lower_mark_eV": -4.0, "upper_mark_eV": -0.8}}, "states_at_the_fermi_level_per_eV_per_atom": 0.33, "mean_states_per_eV_per_atom_in_ranges_from_the_fermi_level": {"−1.5 to 0 eV": 0.63, "−0.3 to 0 eV": 0.32, "0 to 0.3 eV": 0.33, "0 to 1.5 eV": 0.36}, "shares_at_the_fermi_level_percent": {"Y 4d": 61, "Sn 5p": 23, "Sn 5s": 1, "the rest": 15}, "states_at_the_fermi_level_per_eV_per_atom_of_its_element": {"Y 4d": 0.6, "Sn 5s": 0.01, "Sn 5p": 0.23}}, "ground_state": {"method": "r²SCAN", "program": "our DFT code", "energy_above_hull_meV_per_atom": 0, "magnetic_order": "none"}, "notes_on_the_results": {"notes": ["Within 1.5 eV of the Fermi level the density of states, per eV and atom and averaged over about 0.1 eV, is highest (0.96) at −1.20 eV. It stays above half of that from −2.28 to −0.58 eV, which reaches beyond those 1.5 eV. Within 1.5 eV of the Fermi level it is lowest (0.26) at +0.45 eV.", "The remaining notes are on the crystal's structure and ground state.", "Learned potentials relaxed some other structures of this formula and put them higher, and DFT didn't calculate them, so one may still be lower."]}, "run_times": {"this_property": ["Our DFT code, r²SCAN single point with density of states (6 atoms, 9×9×9 k-mesh, 16×16×16 k-mesh for the density of states): 14 s on 16 vCPUs (AMD EPYC)."]}}